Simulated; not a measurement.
{"formula": "NiTi2S4", "space_group": "Fd-3m", "property": "band gap", "method": {"name": "HSE06, without phonons or spin–orbit coupling", "program": "dft", "known_error": "In our tests HSE06 closed several narrow gaps, of up to 0.3 eV, and an optical one of 0.75 eV. A zero can also be false where the real crystal has a lower symmetry."}, "notes": ["The calculation keeps the crystal's symmetry, so it could miss a gap that needs orbitals or charges to order, or atoms to pair."], "structure": {"origin_choice": 2, "cell": {"a": 9.857}, "sites": [["Ni", "8a", 0.125, 0.125, 0.125], ["Ti", "16d", 0.5, 0.5, 0.5], ["S", "32e", 0.2522, 0.2522, 0.2522]], "relaxed_in": "r²SCAN", "starting_structure": "a calculated one from the Alexandria database"}, "values": {"band_gap_eV": 0.0}, "ground_state": {"method": "r²SCAN", "program": "dft", "energy_above_hull_meV_per_atom": 0, "band_gap_eV": 0.0, "magnetic_order": "none"}, "notes_on_the_results": {"notes": ["The bands touch, cross or nearly do, so any gap is under 0.05 eV.", "The band edges aren't followed once the gap has closed, so how far the bands overlap or have crossed is unknown."]}, "run_times": {"this_property": ["HSE06 single point with band energies (14 atoms, 4×4×4 k-mesh, bands at 8 k-points): 54 s on 16 vCPUs (Intel Xeon).", "HSE06 single point (14 atoms, 4×4×4 k-mesh): 23 s on 16 vCPUs (Intel Xeon).", "Together these used 21 vCPU-minutes."]}}